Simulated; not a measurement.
{"material": "amorphous Nd₀.₇Y₀.₃O₁.₅ on 4H-SiC", "family": "amorphous insulators on GaN and silicon carbide", "design": {"channel": "4H-SiC", "host": "Nd", "guest": "Y", "share": 0.3, "nitrogen": 0}, "what": "one periodic stack of partly crystallised Nd₀.₇Y₀.₃O₁.₅ and 4H-SiC(0001), with two interfaces", "formula": "Nd25Y11C120H24O66Si120", "method": "Quenched from the melt with the learned potential PET-MAD, and partly relaxed in r²SCAN (our DFT code) with the channel's inner planes held. The barriers use this stack's line-up, HSE06 edges for the channel, and dielectric-dependent PBE0 edges for the vibrating glass. The channel is two mirrored halves, whose backs are capped with hydrogen and face each other across a gap.", "check_against_measurements": {"summary": "Barriers for holes were compared with 18 photoemission values from three groups, mostly of simple oxides on GaN. A change of insulator within one group's values was 0.63 eV off, against 1.03 eV for predicting no change, but among the metal oxides alone it was hardly better than predicting no change. Barriers for electrons failed the same check (1.6 eV off, no better than no change), and oxynitrides, the interface's own dipole and the other properties are unchecked.", "properties": {"barrier for holes": {"bar": "missed, with an error in a change of 0.63 eV, where 0.5 was allowed and predicting no change gives 1.03", "least_change_taken_as_resolved": "0.65 eV"}}, "failed": {"barrier for electrons": "an error in a change of 1.63 eV, against a bar of 0.50 and 1.60 for predicting no change"}}, "known_limit": "Against 12 measured cases on GaN and SiC, ten of this method's conduction edges were within about 0.8 eV, as often high as low. MgO's was about 3 eV too low, and that of an oxide of Al and Ti 1.5 eV too high. So a change in the barrier for electrons between insulators was no better than predicting none. Where our DFT code holds a lanthanide's 4f shell in the core, it uses pslibrary's PAW files with an added f projector. That projector was set by agreement with VASP, so a repeat in VASP isn't wholly independent.", "caveats": ["The learned potential treated Nd as La. DFT has Nd with its 4f shell in the core, so the edges leave out any 4f levels.", "By our own rule, a cell is partly crystallised if its cations' strongest Bragg peak is over half a perfect crystal's. Glassy ones have 0.15 to 0.4 of it, and some lie between.", "The hybrid's gaps of these glasses can miss those of real films by about 2 eV either way. Silica's is 9.9 eV against a measured 8.9 (Afanas'ev and Stesmans, 2000), and MgO's barriers on GaN are 2.3 eV for holes and 0.1 for electrons, against a measured 1.2 and 2.8 (Supardan and colleagues, 2019)."], "caution": "Some of these results are doubtful; see the notes after them.", "quench_ps": 13.8, "partly_crystallised": true, "strongest_bragg_peak_of_the_cations": 0.615, "barriers_ev": {"electrons": 0.225, "holes": 1.71}, "r2scan_gap_at_one_k_point_ev": 1.821, "largest_force_left_ev_angstrom": 0.062, "structure_from_learned_potential": {"lattice_angstrom": [[9.228, 5.328, 0.0], [-9.228, 5.328, 0.0], [0.0, 0.0, 46.344]], "sites_fractional": [["Si", 0.0003, 0.5041, 0.5869], ["Si", 0.1674, 0.8392, 0.5939], ["Si", 0.9956, 0.0038, 0.5927], ["Si", 0.1685, 0.3357, 0.5916], ["Si", 0.3291, 0.6665, 0.5918], ["Si", 0.3361, 0.1678, 0.5917], ["Si", 0.4986, 0.4996, 0.593], ["Si", 0.6602, 0.8282, 0.5914], ["Si", 0.5068, 0.0006, 0.5913], ["Si", 0.6681, 0.3353, 0.5919], ["Si", 0.8365, 0.6706, 0.5925], ["Si", 0.834, 0.1726, 0.5898], ["C", 0.1667, 0.6728, 0.5777], ["C", 0.3364, 0.0007, 0.5787], ["C", 0.1666, 0.1676, 0.5785], ["C", 0.3338, 0.5016, 0.5781], ["C", 0.4968, 0.8307, 0.5772], ["C", 0.5009, 0.3354, 0.5781], ["C", 0.6668, 0.6649, 0.5785], ["C", 0.8287, 0.0005, 0.578], ["C", 0.6676, 0.17, 0.577], ["C", 0.8328, 0.5031, 0.5773], ["C", 0.0011, 0.8381, 0.5787], ["C", 0.0032, 0.3367, 0.5768], ["Si", 0.1668, 0.6683, 0.5369], ["Si", 0.3336, 0.9998, 0.5377], ["Si", 0.1666, 0.1666, 0.5375], ["Si", 0.3339, 0.5002, 0.5374], ["Si", 0.4993, 0.8327, 0.537], ["Si", 0.5001, 0.3338, 0.5375], ["Si", 0.6665, 0.666, 0.5375], ["Si", 0.8323, 0.9996, 0.5373], ["Si", 0.6663, 0.167, 0.5368], ["Si", 0.833, 0.5007, 0.5367], ["Si", 0.0004, 0.8344, 0.5378], ["Si", 0.0008, 0.334, 0.5363], ["C", 0.1667, 0.5, 0.5235], ["C", 0.3333, 0.8333, 0.5235], ["C", 0.1667, 1.0, 0.5235], ["C", 0.3333, 0.3333, 0.5235], ["C", 0.5, 0.6667, 0.5235], ["C", 0.5, 0.1667, 0.5235], ["C", 0.6667, 0.5, 0.5235], ["C", 0.8333, 0.8333, 0.5235], ["C", 0.6667, 1.0, 0.5235], ["C", 0.8333, 0.3333, 0.5235], ["C", 0.0, 0.6667, 0.5235], ["C", 0.0, 0.1667, 0.5235], ["Si", 0.1667, 0.5, 0.4827], ["Si", 0.3333, 0.8333, 0.4827], ["Si", 0.1667, 1.0, 0.4827], ["Si", 0.3333, 0.3333, 0.4827], ["Si", 0.5, 0.6667, 0.4827], ["Si", 0.5, 0.1667, 0.4827], ["Si", 0.6667, 0.5, 0.4827], ["Si", 0.8333, 0.8333, 0.4827], ["Si", 0.6667, 1.0, 0.4827], ["Si", 0.8333, 0.3333, 0.4827], ["Si", 0.0, 0.6667, 0.4827], ["Si", 0.0, 0.1667, 0.4827], ["C", 0.1667, 0.6667, 0.4691], ["C", 0.3333, 0.0, 0.4691], ["C", 0.1667, 0.1667, 0.4691], ["C", 0.3333, 0.5, 0.4691], ["C", 0.5, 0.8333, 0.4691], ["C", 0.5, 0.3333, 0.4691], ["C", 0.6667, 0.6667, 0.4691], ["C", 0.8333, 0.0, 0.4691], ["C", 0.6667, 0.1667, 0.4691], ["C", 0.8333, 0.5, 0.4691], ["C", 0.0, 0.8333, 0.4691], ["C", 0.0, 0.3333, 0.4691], ["Si", 0.1667, 0.6667, 0.4283], ["Si", 0.3333, 0.0, 0.4283], ["Si", 0.1667, 0.1667, 0.4283], ["Si", 0.3333, 0.5, 0.4283], ["Si", 0.5, 0.8333, 0.4283], ["Si", 0.5, 0.3333, 0.4283], ["Si", 0.6667, 0.6667, 0.4283], ["Si", 0.8333, 0.0, 0.4283], ["Si", 0.6667, 0.1667, 0.4283], ["Si", 0.8333, 0.5, 0.4283], ["Si", 0.0, 0.8333, 0.4283], ["Si", 0.0, 0.3333, 0.4283], ["C", 1.0, 0.5, 0.4149], ["C", 0.1667, 0.8333, 0.4149], ["C", 0.0, 0.0, 0.4149], ["C", 0.1667, 0.3333, 0.4149], ["C", 0.3333, 0.6667, 0.4149], ["C", 0.3333, 0.1667, 0.4149], ["C", 0.5, 0.5, 0.4149], ["C", 0.6667, 0.8333, 0.4149], ["C", 0.5, 1.0, 0.4149], ["C", 0.6667, 0.3333, 0.4149], ["C", 0.8333, 0.6667, 0.4149], ["C", 0.8333, 0.1667, 0.4149], ["Si", 1.0, 0.5, 0.374], ["Si", 0.1667, 0.8333, 0.374], ["Si", 0.0, 0.0, 0.374], ["Si", 0.1667, 0.3333, 0.374], ["Si", 0.3333, 0.6667, 0.374], ["Si", 0.3333, 0.1667, 0.374], ["Si", 0.5, 0.5, 0.374], ["Si", 0.6667, 0.8333, 0.374], ["Si", 0.5, 1.0, 0.374], ["Si", 0.6667, 0.3333, 0.374], ["Si", 0.8333, 0.6667, 0.374], ["Si", 0.8333, 0.1667, 0.374], ["C", 0.1667, 0.6667, 0.3604], ["C", 0.3333, 0.0, 0.3604], ["C", 0.1667, 0.1667, 0.3604], ["C", 0.3333, 0.5, 0.3604], ["C", 0.5, 0.8333, 0.3604], ["C", 0.5, 0.3333, 0.3604], ["C", 0.6667, 0.6667, 0.3604], ["C", 0.8333, 0.0, 0.3604], ["C", 0.6667, 0.1667, 0.3604], ["C", 0.8333, 0.5, 0.3604], ["C", 0.0, 0.8333, 0.3604], ["C", 0.0, 0.3333, 0.3604], ["H", 0.1667, 0.6667, 0.3373], ["H", 0.3333, 0.0, 0.3373], ["H", 0.1667, 0.1667, 0.3373], ["H", 0.3333, 0.5, 0.3373], ["H", 0.5, 0.8333, 0.3373], ["H", 0.5, 0.3333, 0.3373], ["H", 0.6667, 0.6667, 0.3373], ["H", 0.8333, 0.0, 0.3373], ["H", 0.6667, 0.1667, 0.3373], ["H", 0.8333, 0.5, 0.3373], ["H", 0.0, 0.8333, 0.3373], ["H", 0.0, 0.3333, 0.3373], ["Si", 0.0138, 0.5053, 0.9995], ["Si", 0.171, 0.8349, 0.0037], ["Si", 0.0008, 0.9982, 0.9993], ["Si", 0.1709, 0.3323, 0.9977], ["Si", 0.3426, 0.6738, 0.9981], ["Si", 0.3318, 0.1626, 0.0001], ["Si", 0.5067, 0.5012, 0.999], ["Si", 0.6697, 0.8339, 0.9996], ["Si", 0.5021, 0.0042, 0.0012], ["Si", 0.6652, 0.3316, 0.0], ["Si", 0.8395, 0.6644, 0.9995], ["Si", 0.8351, 0.1683, 0.998], ["C", 0.175, 0.6696, 0.0141], ["C", 0.3359, 0.0017, 0.0153], ["C", 0.1667, 0.1658, 0.0131], ["C", 0.3369, 0.502, 0.0117], ["C", 0.5046, 0.8365, 0.0136], ["C", 0.4993, 0.3318, 0.0137], ["C", 0.6724, 0.6678, 0.0132], ["C", 0.8357, 0.0019, 0.0127], ["C", 0.6709, 0.1686, 0.0137], ["C", 0.839, 0.4982, 0.0128], ["C", 0.0013, 0.8333, 0.014], ["C", 0.0043, 0.3333, 0.0123], ["Si", 0.1683, 0.6671, 0.0546], ["Si", 0.3335, 0.0002, 0.0552], ["Si", 0.1665, 0.1669, 0.0539], ["Si", 0.3337, 0.5002, 0.0533], ["Si", 0.5006, 0.8335, 0.0542], ["Si", 0.4996, 0.3331, 0.0541], ["Si", 0.6676, 0.6668, 0.0539], ["Si", 0.8337, 0.0007, 0.0538], ["Si", 0.668, 0.1672, 0.0542], ["Si", 0.8343, 0.4995, 0.0538], ["Si", 0.0001, 0.8334, 0.0546], ["Si", 0.0006, 0.3329, 0.0535], ["C", 0.1667, 0.5, 0.0678], ["C", 0.3333, 0.8333, 0.0678], ["C", 0.1667, 1.0, 0.0678], ["C", 0.3333, 0.3333, 0.0678], ["C", 0.5, 0.6667, 0.0678], ["C", 0.5, 0.1667, 0.0678], ["C", 0.6667, 0.5, 0.0678], ["C", 0.8333, 0.8333, 0.0678], ["C", 0.6667, 1.0, 0.0678], ["C", 0.8333, 0.3333, 0.0678], ["C", 0.0, 0.6667, 0.0678], ["C", 0.0, 0.1667, 0.0678], ["Si", 0.1667, 0.5, 0.1087], ["Si", 0.3333, 0.8333, 0.1087], ["Si", 0.1667, 1.0, 0.1087], ["Si", 0.3333, 0.3333, 0.1087], ["Si", 0.5, 0.6667, 0.1087], ["Si", 0.5, 0.1667, 0.1087], ["Si", 0.6667, 0.5, 0.1087], ["Si", 0.8333, 0.8333, 0.1087], ["Si", 0.6667, 1.0, 0.1087], ["Si", 0.8333, 0.3333, 0.1087], ["Si", 0.0, 0.6667, 0.1087], ["Si", 0.0, 0.1667, 0.1087], ["C", 0.1667, 0.6667, 0.1223], ["C", 0.3333, 0.0, 0.1223], ["C", 0.1667, 0.1667, 0.1223], ["C", 0.3333, 0.5, 0.1223], ["C", 0.5, 0.8333, 0.1223], ["C", 0.5, 0.3333, 0.1223], ["C", 0.6667, 0.6667, 0.1223], ["C", 0.8333, 0.0, 0.1223], ["C", 0.6667, 0.1667, 0.1223], ["C", 0.8333, 0.5, 0.1223], ["C", 0.0, 0.8333, 0.1223], ["C", 0.0, 0.3333, 0.1223], ["Si", 0.1667, 0.6667, 0.163], ["Si", 0.3333, 0.0, 0.163], ["Si", 0.1667, 0.1667, 0.163], ["Si", 0.3333, 0.5, 0.163], ["Si", 0.5, 0.8333, 0.163], ["Si", 0.5, 0.3333, 0.163], ["Si", 0.6667, 0.6667, 0.163], ["Si", 0.8333, 0.0, 0.163], ["Si", 0.6667, 0.1667, 0.163], ["Si", 0.8333, 0.5, 0.163], ["Si", 0.0, 0.8333, 0.163], ["Si", 0.0, 0.3333, 0.163], ["C", 1.0, 0.5, 0.1765], ["C", 0.1667, 0.8333, 0.1765], ["C", 0.0, 0.0, 0.1765], ["C", 0.1667, 0.3333, 0.1765], ["C", 0.3333, 0.6667, 0.1765], ["C", 0.3333, 0.1667, 0.1765], ["C", 0.5, 0.5, 0.1765], ["C", 0.6667, 0.8333, 0.1765], ["C", 0.5, 1.0, 0.1765], ["C", 0.6667, 0.3333, 0.1765], ["C", 0.8333, 0.6667, 0.1765], ["C", 0.8333, 0.1667, 0.1765], ["Si", 1.0, 0.5, 0.2173], ["Si", 0.1667, 0.8333, 0.2173], ["Si", 0.0, 0.0, 0.2173], ["Si", 0.1667, 0.3333, 0.2173], ["Si", 0.3333, 0.6667, 0.2173], ["Si", 0.3333, 0.1667, 0.2173], ["Si", 0.5, 0.5, 0.2173], ["Si", 0.6667, 0.8333, 0.2173], ["Si", 0.5, 1.0, 0.2173], ["Si", 0.6667, 0.3333, 0.2173], ["Si", 0.8333, 0.6667, 0.2173], ["Si", 0.8333, 0.1667, 0.2173], ["C", 0.1667, 0.6667, 0.2309], ["C", 0.3333, 0.0, 0.2309], ["C", 0.1667, 0.1667, 0.2309], ["C", 0.3333, 0.5, 0.2309], ["C", 0.5, 0.8333, 0.2309], ["C", 0.5, 0.3333, 0.2309], ["C", 0.6667, 0.6667, 0.2309], ["C", 0.8333, 0.0, 0.2309], ["C", 0.6667, 0.1667, 0.2309], ["C", 0.8333, 0.5, 0.2309], ["C", 0.0, 0.8333, 0.2309], ["C", 0.0, 0.3333, 0.2309], ["H", 0.1667, 0.6667, 0.254], ["H", 0.3333, 0.0, 0.254], ["H", 0.1667, 0.1667, 0.254], ["H", 0.3333, 0.5, 0.254], ["H", 0.5, 0.8333, 0.254], ["H", 0.5, 0.3333, 0.254], ["H", 0.6667, 0.6667, 0.254], ["H", 0.8333, 0.0, 0.254], ["H", 0.6667, 0.1667, 0.254], ["H", 0.8333, 0.5, 0.254], ["H", 0.0, 0.8333, 0.254], ["H", 0.0, 0.3333, 0.254], ["Nd", 0.1925, 0.006, 0.7266], ["O", 0.6726, 0.4632, 0.7483], ["O", 0.344, 0.1707, 0.6267], ["O", 0.1676, 0.8477, 0.629], ["Y", 0.9938, 0.1351, 0.9311], ["O", 0.1829, 0.0579, 0.6794], ["O", 0.4911, 0.4945, 0.6285], ["Nd", 0.7485, 0.9513, 0.8582], ["O", 0.1763, 0.1122, 0.9096], ["O", 0.8473, 0.1949, 0.6246], ["O", 0.9717, 0.9554, 0.845], ["O", 0.2057, 0.3273, 0.8467], ["Y", 0.3521, 0.8186, 0.8689], ["O", 0.6913, 0.083, 0.744], ["Nd", 0.4446, 0.5236, 0.8635], ["O", 0.6732, 0.3662, 0.9052], ["Nd", 0.7061, 0.2919, 0.7196], ["O", 0.9585, 0.7456, 0.7026], ["O", 0.4574, 0.2979, 0.8604], ["O", 0.706, 0.6565, 0.8514], ["Nd", 0.7288, 0.7084, 0.9309], ["O", 0.4815, 0.4673, 0.7958], ["O", 0.1956, 0.557, 0.8169], ["Nd", 0.6485, 0.2527, 0.8618], ["O", 0.2619, 0.5956, 0.8851], ["O", 0.7909, 0.9486, 0.9094], ["Nd", 0.8508, 0.3956, 0.9358], ["O", 0.8359, 0.1996, 0.842], ["O", 0.6427, 0.8139, 0.6262], ["Nd", 0.7171, 0.5229, 0.812], ["O", 0.6662, 0.8324, 0.9645], ["Nd", 0.0939, 0.3346, 0.7277], ["O", 0.9502, 0.7515, 0.9071], ["Y", 0.4301, 0.2272, 0.7801], ["O", 0.5771, 0.9251, 0.6867], ["O", 0.6227, 0.2673, 0.8063], ["Nd", 0.4529, 0.6862, 0.6638], ["O", 0.2971, 0.2806, 0.7449], ["Nd", 0.4561, 0.3107, 0.9311], ["O", 0.7506, 0.9465, 0.8033], ["Y", 0.9773, 0.9825, 0.7961], ["O", 0.4772, 0.5087, 0.6892], ["Y", 0.9936, 0.8587, 0.6587], ["O", 0.123, 0.7672, 0.7504], ["Nd", 0.5236, 0.736, 0.7953], ["O", 0.803, 0.8599, 0.6775], ["O", 0.449, 0.5198, 0.912], ["Y", 0.7632, 0.0088, 0.6525], ["O", 0.3537, 0.6893, 0.9629], ["O", 0.0471, 0.5222, 0.9647], ["Nd", 0.2961, 0.2927, 0.6612], ["O", 0.3237, 0.8763, 0.9126], ["O", 0.9717, 0.9458, 0.7483], ["Nd", 0.2249, 0.3756, 0.7956], ["O", 0.8345, 0.1721, 0.9622], ["O", 0.1839, 0.8454, 0.847], ["O", 0.8906, 0.5181, 0.8455], ["O", 0.654, 0.3264, 0.9651], ["Nd", 0.4407, 0.8876, 0.7365], ["Nd", 0.6811, 0.4941, 0.6617], ["Nd", 0.5563, 0.9308, 0.9315], ["O", 0.9169, 0.7375, 0.7945], ["O", 0.2791, 0.8511, 0.6992], ["O", 0.3312, 0.5693, 0.7541], ["O", 0.5304, 0.2575, 0.6836], ["O", 0.9583, 0.4335, 0.7399], ["O", 0.5329, 0.0012, 0.6258], ["Nd", 0.7927, 0.9572, 0.7203], ["O", 0.5225, 0.5031, 0.9643], ["Nd", 0.1601, 0.7356, 0.7987], ["Nd", 0.2182, 0.1173, 0.858], ["O", 0.4078, 0.8597, 0.7866], ["O", 0.1646, 0.3386, 0.6268], ["Nd", 0.9997, 0.403, 0.6518], ["O", 0.3184, 0.1412, 0.9654], ["Y", 0.8644, 0.7014, 0.7469], ["O", 0.9246, 0.1899, 0.6894], ["O", 0.5058, 0.7629, 0.8453], ["Nd", 0.78, 0.1723, 0.7912], ["Nd", 0.153, 0.9018, 0.937], ["O", 0.9978, 0.9865, 0.9641], ["O", 0.8456, 0.6709, 0.6276], ["Nd", 0.3988, 0.0239, 0.6612], ["Y", 0.2442, 0.5169, 0.9311], ["O", 0.5722, 0.0175, 0.8783], ["O", 0.6829, 0.3468, 0.6264], ["O", 0.9781, 0.0076, 0.6275], ["O", 0.8711, 0.4631, 0.6833], ["O", 0.2224, 0.1195, 0.8021], ["O", 0.4332, 0.0966, 0.7444], ["O", 0.6625, 0.735, 0.7471], ["Y", 0.08, 0.6339, 0.71], ["Y", 0.9439, 0.7413, 0.8614], ["O", 0.0021, 0.2044, 0.7769], ["O", 0.4932, 0.0162, 0.9668], ["O", 0.1805, 0.509, 0.6883], ["O", 0.8564, 0.6643, 0.9645], ["Y", 0.4862, 0.5066, 0.7366], ["Nd", 0.0516, 0.4206, 0.8593], ["O", 0.0192, 0.3408, 0.9102], ["O", 0.3099, 0.6586, 0.6264], ["O", 0.1717, 0.326, 0.962]]}, "structure_after_r2scan": {"lattice_angstrom": [[9.228, 5.328, 0.0], [-9.228, 5.328, 0.0], [0.0, 0.0, 46.344]], "sites_fractional": [["Si", 0.9989, 0.502, 0.5828], ["Si", 0.1637, 0.8378, 0.5943], ["Si", 0.9945, 0.0016, 0.5928], ["Si", 0.1679, 0.3343, 0.5929], ["Si", 0.3301, 0.6654, 0.5926], ["Si", 0.3348, 0.1654, 0.5922], ["Si", 0.4981, 0.4976, 0.5932], ["Si", 0.6595, 0.8273, 0.5912], ["Si", 0.5036, 0.9986, 0.5922], ["Si", 0.6676, 0.3309, 0.5917], ["Si", 0.8331, 0.6683, 0.5929], ["Si", 0.8302, 0.166, 0.5902], ["C", 0.1656, 0.6705, 0.5787], ["C", 0.3338, 0.9983, 0.5791], ["C", 0.1659, 0.1669, 0.5791], ["C", 0.3326, 0.4998, 0.5788], ["C", 0.4957, 0.8302, 0.5776], ["C", 0.5005, 0.333, 0.5786], ["C", 0.6652, 0.6634, 0.5786], ["C", 0.8283, 0.9981, 0.5778], ["C", 0.6656, 0.1662, 0.5772], ["C", 0.8317, 0.5014, 0.5775], ["C", 0.9983, 0.835, 0.579], ["C", 0.0009, 0.3341, 0.5778], ["Si", 0.1674, 0.6686, 0.5366], ["Si", 0.3332, 0.9996, 0.5379], ["Si", 0.167, 0.1667, 0.5379], ["Si", 0.3341, 0.4998, 0.5378], ["Si", 0.4993, 0.8326, 0.5373], ["Si", 0.4997, 0.333, 0.5377], ["Si", 0.6663, 0.6661, 0.5377], ["Si", 0.8317, 0.9987, 0.5373], ["Si", 0.6654, 0.1656, 0.537], ["Si", 0.8323, 0.5005, 0.5362], ["Si", 0.9997, 0.8342, 0.5379], ["Si", 0.0005, 0.3329, 0.5362], ["C", 0.1667, 0.5, 0.5235], ["C", 0.3333, 0.8333, 0.5235], ["C", 0.1667, 1.0, 0.5235], ["C", 0.3333, 0.3333, 0.5235], ["C", 0.5, 0.6667, 0.5235], ["C", 0.5, 0.1667, 0.5235], ["C", 0.6667, 0.5, 0.5235], ["C", 0.8333, 0.8333, 0.5235], ["C", 0.6667, 1.0, 0.5235], ["C", 0.8333, 0.3333, 0.5235], ["C", 0.0, 0.6667, 0.5235], ["C", 0.0, 0.1667, 0.5235], ["Si", 0.1667, 0.5, 0.4827], ["Si", 0.3333, 0.8333, 0.4827], ["Si", 0.1667, 1.0, 0.4827], ["Si", 0.3333, 0.3333, 0.4827], ["Si", 0.5, 0.6667, 0.4827], ["Si", 0.5, 0.1667, 0.4827], ["Si", 0.6667, 0.5, 0.4827], ["Si", 0.8333, 0.8333, 0.4827], ["Si", 0.6667, 1.0, 0.4827], ["Si", 0.8333, 0.3333, 0.4827], ["Si", 0.0, 0.6667, 0.4827], ["Si", 0.0, 0.1667, 0.4827], ["C", 0.1667, 0.6667, 0.4691], ["C", 0.3333, 0.0, 0.4691], ["C", 0.1667, 0.1667, 0.4691], ["C", 0.3333, 0.5, 0.4691], ["C", 0.5, 0.8333, 0.4691], ["C", 0.5, 0.3333, 0.4691], ["C", 0.6667, 0.6667, 0.4691], ["C", 0.8333, 0.0, 0.4691], ["C", 0.6667, 0.1667, 0.4691], ["C", 0.8333, 0.5, 0.4691], ["C", 0.0, 0.8333, 0.4691], ["C", 0.0, 0.3333, 0.4691], ["Si", 0.1667, 0.6667, 0.4283], ["Si", 0.3333, 0.0, 0.4283], ["Si", 0.1667, 0.1667, 0.4283], ["Si", 0.3333, 0.5, 0.4283], ["Si", 0.5, 0.8333, 0.4283], ["Si", 0.5, 0.3333, 0.4283], ["Si", 0.6667, 0.6667, 0.4283], ["Si", 0.8333, 0.0, 0.4283], ["Si", 0.6667, 0.1667, 0.4283], ["Si", 0.8333, 0.5, 0.4283], ["Si", 0.0, 0.8333, 0.4283], ["Si", 0.0, 0.3333, 0.4283], ["C", 1.0, 0.5, 0.4149], ["C", 0.1667, 0.8333, 0.4149], ["C", 0.0, 0.0, 0.4149], ["C", 0.1667, 0.3333, 0.4149], ["C", 0.3333, 0.6667, 0.4149], ["C", 0.3333, 0.1667, 0.4149], ["C", 0.5, 0.5, 0.4149], ["C", 0.6667, 0.8333, 0.4149], ["C", 0.5, 1.0, 0.4149], ["C", 0.6667, 0.3333, 0.4149], ["C", 0.8333, 0.6667, 0.4149], ["C", 0.8333, 0.1667, 0.4149], ["Si", 1.0, 0.5, 0.374], ["Si", 0.1667, 0.8333, 0.374], ["Si", 0.0, 0.0, 0.374], ["Si", 0.1667, 0.3333, 0.374], ["Si", 0.3333, 0.6667, 0.374], ["Si", 0.3333, 0.1667, 0.374], ["Si", 0.5, 0.5, 0.374], ["Si", 0.6667, 0.8333, 0.374], ["Si", 0.5, 1.0, 0.374], ["Si", 0.6667, 0.3333, 0.374], ["Si", 0.8333, 0.6667, 0.374], ["Si", 0.8333, 0.1667, 0.374], ["C", 0.1667, 0.6667, 0.3604], ["C", 0.3333, 0.0, 0.3604], ["C", 0.1667, 0.1667, 0.3604], ["C", 0.3333, 0.5, 0.3604], ["C", 0.5, 0.8333, 0.3604], ["C", 0.5, 0.3333, 0.3604], ["C", 0.6667, 0.6667, 0.3604], ["C", 0.8333, 0.0, 0.3604], ["C", 0.6667, 0.1667, 0.3604], ["C", 0.8333, 0.5, 0.3604], ["C", 0.0, 0.8333, 0.3604], ["C", 0.0, 0.3333, 0.3604], ["H", 0.1667, 0.6667, 0.3373], ["H", 0.3333, 0.0, 0.3373], ["H", 0.1667, 0.1667, 0.3373], ["H", 0.3333, 0.5, 0.3373], ["H", 0.5, 0.8333, 0.3373], ["H", 0.5, 0.3333, 0.3373], ["H", 0.6667, 0.6667, 0.3373], ["H", 0.8333, 0.0, 0.3373], ["H", 0.6667, 0.1667, 0.3373], ["H", 0.8333, 0.5, 0.3373], ["H", 0.0, 0.8333, 0.3373], ["H", 0.0, 0.3333, 0.3373], ["Si", 0.0052, 0.502, 0.9985], ["Si", 0.1699, 0.8336, 0.0089], ["Si", 0.9997, 0.9999, 0.9992], ["Si", 0.1679, 0.3322, 0.9969], ["Si", 0.3414, 0.6695, 0.9984], ["Si", 0.3286, 0.1626, 0.999], ["Si", 0.5042, 0.4991, 0.999], ["Si", 0.6666, 0.8327, 0.9993], ["Si", 0.5027, 0.0026, 0.0002], ["Si", 0.6606, 0.3304, 0.0002], ["Si", 0.8363, 0.6651, 0.9988], ["Si", 0.8328, 0.1664, 0.9986], ["C", 0.171, 0.6663, 0.0131], ["C", 0.3354, 0.0011, 0.0144], ["C", 0.1652, 0.1662, 0.0127], ["C", 0.335, 0.4997, 0.0118], ["C", 0.5018, 0.8349, 0.0135], ["C", 0.4957, 0.3299, 0.0138], ["C", 0.6703, 0.6672, 0.013], ["C", 0.8337, 0.0001, 0.0127], ["C", 0.6683, 0.1677, 0.0136], ["C", 0.8352, 0.4986, 0.0124], ["C", 0.0013, 0.8332, 0.0136], ["C", 0.0022, 0.334, 0.012], ["Si", 0.1674, 0.6655, 0.055], ["Si", 0.3344, 0.0011, 0.0554], ["Si", 0.1663, 0.1677, 0.0536], ["Si", 0.3338, 0.4995, 0.0532], ["Si", 0.5008, 0.8333, 0.054], ["Si", 0.4985, 0.3328, 0.054], ["Si", 0.667, 0.6662, 0.0537], ["Si", 0.8334, 0.0006, 0.0537], ["Si", 0.6676, 0.1667, 0.054], ["Si", 0.833, 0.4989, 0.0536], ["Si", 0.9994, 0.8334, 0.0551], ["Si", 0.9999, 0.3329, 0.0533], ["C", 0.1667, 0.5, 0.0678], ["C", 0.3333, 0.8333, 0.0678], ["C", 0.1667, 1.0, 0.0678], ["C", 0.3333, 0.3333, 0.0678], ["C", 0.5, 0.6667, 0.0678], ["C", 0.5, 0.1667, 0.0678], ["C", 0.6667, 0.5, 0.0678], ["C", 0.8333, 0.8333, 0.0678], ["C", 0.6667, 1.0, 0.0678], ["C", 0.8333, 0.3333, 0.0678], ["C", 0.0, 0.6667, 0.0678], ["C", 0.0, 0.1667, 0.0678], ["Si", 0.1667, 0.5, 0.1087], ["Si", 0.3333, 0.8333, 0.1087], ["Si", 0.1667, 1.0, 0.1087], ["Si", 0.3333, 0.3333, 0.1087], ["Si", 0.5, 0.6667, 0.1087], ["Si", 0.5, 0.1667, 0.1087], ["Si", 0.6667, 0.5, 0.1087], ["Si", 0.8333, 0.8333, 0.1087], ["Si", 0.6667, 1.0, 0.1087], ["Si", 0.8333, 0.3333, 0.1087], ["Si", 0.0, 0.6667, 0.1087], ["Si", 0.0, 0.1667, 0.1087], ["C", 0.1667, 0.6667, 0.1223], ["C", 0.3333, 0.0, 0.1223], ["C", 0.1667, 0.1667, 0.1223], ["C", 0.3333, 0.5, 0.1223], ["C", 0.5, 0.8333, 0.1223], ["C", 0.5, 0.3333, 0.1223], ["C", 0.6667, 0.6667, 0.1223], ["C", 0.8333, 0.0, 0.1223], ["C", 0.6667, 0.1667, 0.1223], ["C", 0.8333, 0.5, 0.1223], ["C", 0.0, 0.8333, 0.1223], ["C", 0.0, 0.3333, 0.1223], ["Si", 0.1667, 0.6667, 0.163], ["Si", 0.3333, 0.0, 0.163], ["Si", 0.1667, 0.1667, 0.163], ["Si", 0.3333, 0.5, 0.163], ["Si", 0.5, 0.8333, 0.163], ["Si", 0.5, 0.3333, 0.163], ["Si", 0.6667, 0.6667, 0.163], ["Si", 0.8333, 0.0, 0.163], ["Si", 0.6667, 0.1667, 0.163], ["Si", 0.8333, 0.5, 0.163], ["Si", 0.0, 0.8333, 0.163], ["Si", 0.0, 0.3333, 0.163], ["C", 1.0, 0.5, 0.1765], ["C", 0.1667, 0.8333, 0.1765], ["C", 0.0, 0.0, 0.1765], ["C", 0.1667, 0.3333, 0.1765], ["C", 0.3333, 0.6667, 0.1765], ["C", 0.3333, 0.1667, 0.1765], ["C", 0.5, 0.5, 0.1765], ["C", 0.6667, 0.8333, 0.1765], ["C", 0.5, 1.0, 0.1765], ["C", 0.6667, 0.3333, 0.1765], ["C", 0.8333, 0.6667, 0.1765], ["C", 0.8333, 0.1667, 0.1765], ["Si", 1.0, 0.5, 0.2173], ["Si", 0.1667, 0.8333, 0.2173], ["Si", 0.0, 0.0, 0.2173], ["Si", 0.1667, 0.3333, 0.2173], ["Si", 0.3333, 0.6667, 0.2173], ["Si", 0.3333, 0.1667, 0.2173], ["Si", 0.5, 0.5, 0.2173], ["Si", 0.6667, 0.8333, 0.2173], ["Si", 0.5, 1.0, 0.2173], ["Si", 0.6667, 0.3333, 0.2173], ["Si", 0.8333, 0.6667, 0.2173], ["Si", 0.8333, 0.1667, 0.2173], ["C", 0.1667, 0.6667, 0.2309], ["C", 0.3333, 0.0, 0.2309], ["C", 0.1667, 0.1667, 0.2309], ["C", 0.3333, 0.5, 0.2309], ["C", 0.5, 0.8333, 0.2309], ["C", 0.5, 0.3333, 0.2309], ["C", 0.6667, 0.6667, 0.2309], ["C", 0.8333, 0.0, 0.2309], ["C", 0.6667, 0.1667, 0.2309], ["C", 0.8333, 0.5, 0.2309], ["C", 0.0, 0.8333, 0.2309], ["C", 0.0, 0.3333, 0.2309], ["H", 0.1667, 0.6667, 0.254], ["H", 0.3333, 0.0, 0.254], ["H", 0.1667, 0.1667, 0.254], ["H", 0.3333, 0.5, 0.254], ["H", 0.5, 0.8333, 0.254], ["H", 0.5, 0.3333, 0.254], ["H", 0.6667, 0.6667, 0.254], ["H", 0.8333, 0.0, 0.254], ["H", 0.6667, 0.1667, 0.254], ["H", 0.8333, 0.5, 0.254], ["H", 0.0, 0.8333, 0.254], ["H", 0.0, 0.3333, 0.254], ["Nd", 0.1552, 0.9805, 0.7266], ["O", 0.6374, 0.4352, 0.7495], ["O", 0.3426, 0.1643, 0.6274], ["O", 0.1596, 0.844, 0.6295], ["Y", 0.958, 0.1067, 0.93], ["O", 0.1647, 0.0471, 0.6798], ["O", 0.4918, 0.4912, 0.6289], ["Nd", 0.6975, 0.9141, 0.8583], ["O", 0.1112, 0.0485, 0.9072], ["O", 0.8408, 0.1791, 0.625], ["O", 0.9213, 0.9197, 0.8454], ["O", 0.1637, 0.292, 0.8469], ["Y", 0.3034, 0.7743, 0.8695], ["O", 0.6555, 0.0614, 0.7444], ["Nd", 0.4044, 0.4872, 0.864], ["O", 0.6489, 0.3221, 0.9062], ["Nd", 0.686, 0.2738, 0.7205], ["O", 0.9239, 0.7228, 0.7022], ["O", 0.4068, 0.2569, 0.8694], ["O", 0.657, 0.6125, 0.848], ["Nd", 0.6939, 0.6873, 0.9315], ["O", 0.4407, 0.4331, 0.7972], ["O", 0.1269, 0.506, 0.8158], ["Nd", 0.601, 0.2141, 0.8631], ["O", 0.2214, 0.5484, 0.8826], ["O", 0.7442, 0.9163, 0.9089], ["Nd", 0.8268, 0.3584, 0.9365], ["O", 0.7847, 0.157, 0.8442], ["O", 0.6413, 0.8132, 0.6261], ["Nd", 0.6793, 0.4849, 0.8104], ["O", 0.657, 0.8293, 0.9643], ["Nd", 0.0629, 0.3172, 0.7307], ["O", 0.8996, 0.7126, 0.9052], ["Y", 0.3868, 0.1946, 0.7812], ["O", 0.5378, 0.892, 0.6878], ["O", 0.5766, 0.2292, 0.8082], ["Nd", 0.4633, 0.6691, 0.6614], ["O", 0.2539, 0.2447, 0.7451], ["Nd", 0.4513, 0.3067, 0.9313], ["O", 0.7051, 0.9113, 0.8035], ["Y", 0.9342, 0.9504, 0.7968], ["O", 0.4609, 0.4825, 0.6889], ["Y", 0.9692, 0.8499, 0.6588], ["O", 0.0848, 0.744, 0.7506], ["Nd", 0.4856, 0.6994, 0.7953], ["O", 0.777, 0.8549, 0.6779], ["O", 0.4499, 0.5246, 0.9115], ["Y", 0.7251, 0.0016, 0.6545], ["O", 0.3466, 0.6766, 0.9632], ["O", 0.0284, 0.5191, 0.9631], ["Nd", 0.2864, 0.2774, 0.6612], ["O", 0.2583, 0.7861, 0.9162], ["O", 0.9314, 0.9178, 0.7484], ["Nd", 0.1836, 0.3396, 0.7969], ["O", 0.8312, 0.1681, 0.963], ["O", 0.1388, 0.8059, 0.8463], ["O", 0.8357, 0.4703, 0.846], ["O", 0.6443, 0.3261, 0.9654], ["Nd", 0.408, 0.8731, 0.7364], ["Nd", 0.6683, 0.4681, 0.6611], ["Nd", 0.5093, 0.8849, 0.9317], ["O", 0.8797, 0.7033, 0.7951], ["O", 0.2444, 0.8356, 0.7001], ["O", 0.2814, 0.5182, 0.7562], ["O", 0.5192, 0.2326, 0.6828], ["O", 0.9258, 0.4186, 0.7406], ["O", 0.5242, 0.9992, 0.6272], ["Nd", 0.7528, 0.9295, 0.7219], ["O", 0.5207, 0.4987, 0.9642], ["Nd", 0.1227, 0.7011, 0.798], ["Nd", 0.1699, 0.0836, 0.8579], ["O", 0.3659, 0.8162, 0.7855], ["O", 0.16, 0.3374, 0.6283], ["Nd", 0.9749, 0.3637, 0.6568], ["O", 0.3145, 0.1389, 0.9644], ["Y", 0.8324, 0.6754, 0.7469], ["O", 0.8799, 0.1738, 0.6912], ["O", 0.46, 0.7239, 0.8447], ["Nd", 0.734, 0.133, 0.7933], ["Nd", 0.0897, 0.8564, 0.9339], ["O", 0.9947, 0.9847, 0.9642], ["O", 0.8344, 0.6609, 0.6283], ["Nd", 0.3674, 0.9967, 0.6613], ["Y", 0.2084, 0.514, 0.9306], ["O", 0.5156, 0.9743, 0.8803], ["O", 0.6922, 0.3423, 0.626], ["O", 0.9784, 0.0036, 0.6274], ["O", 0.8504, 0.445, 0.6838], ["O", 0.1791, 0.0894, 0.8037], ["O", 0.3874, 0.0661, 0.7458], ["O", 0.6176, 0.7067, 0.7473], ["Y", 0.0515, 0.6145, 0.7098], ["Y", 0.8937, 0.7014, 0.8593], ["O", 0.9588, 0.1755, 0.7791], ["O", 0.4953, 0.0119, 0.9657], ["O", 0.1512, 0.4741, 0.6916], ["O", 0.8579, 0.6782, 0.964], ["Y", 0.4479, 0.4733, 0.7368], ["Nd", 0.0047, 0.3799, 0.8584], ["O", 0.9863, 0.3124, 0.9095], ["O", 0.3134, 0.6608, 0.6273], ["O", 0.1648, 0.329, 0.9612]]}, "definitions": "The barrier for holes is the channel's valence edge less the insulator's, and that for electrons is the insulator's conduction edge less the channel's. By our own rule, the glass's valence edge passes over one filled level for every 20 anions, which in oxides usually puts it 0.2 to 0.7 eV under the highest, and with nitrogen can put it further. Its conduction edge passes over up to as many empty levels that are spread over fewer than ten atoms.", "notes_on_the_results": {"caveats": ["Half or more of this design's stacks partly crystallised, so its mean barriers aren't those of a wholly amorphous insulator."]}, "run_times": ["r²SCAN and HSE06 on the channel's crystal in our DFT code (8 atoms): 8 s on 16 vCPUs (Intel Xeon).", "melt, quench and vibrations of the glass with PET-MAD, 6 runs (100 atoms): 1,674 to 1,857 s each on 4 vCPUs (AMD EPYC).", "r²SCAN relaxation of the glass in our DFT code, 6 runs (100 atoms): 216 to 1,035 s each on 16 vCPUs (Intel Xeon).", "levels of the glass in our DFT code, once with HSE06 and twice with dielectric-dependent PBE0, 6 runs (100 atoms): 353 to 1,358 s each on 16 vCPUs (Intel Xeon).", "melt and quench of the insulator on the channel with PET-MAD, 10 runs (270 atoms): 1,074 to 1,555 s each on 16 vCPUs (AMD EPYC).", "r²SCAN relaxation of the stack in our DFT code, 10 runs (366 atoms): 333 to 855 s each on 16 vCPUs (Intel Xeon)."]}